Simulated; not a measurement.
{"material": "amorphous HfSiO₄", "defect": "F in place of O", "method": "These results are calculated by density functional theory, in the hybrid HSE06 unless a key names another functional. The film is modelled by 6 periodic cells, with no surface, which were chosen from 8 for a low energy, a wide gap and few dangling bonds. First the learned potential PET-MAD-S 1.6 quenched them from the melt at about 70 K/ps, with springs to keep hot anions from pairing. r²SCAN then aged each by keeping whichever of over 100 local disturbances lowered it, and r²SCAN+rVV10 relaxed it to zero stress. Plain r²SCAN then relaxed its atoms once more. Each site is a random O atom of a cell. The film only relaxes about the defect, and isn't melted or annealed with it, so an impurity that was there during growth may be bonded otherwise. Our plane-wave PAW DFT code relaxed each charge at fixed volume and spin, first in r²SCAN (500 eV) from distorted starts and from the neighbouring charges' structures, and then in HSE06 (450 eV) from the best of those, at Γ. Spin–orbit coupling and zero-point motion are left out. Charged cells have Kumagai and Oba's correction, and vertical levels that of Gake et al., both in our own code, with the film's dielectric constants from perturbation theory in r²SCAN, at Γ in one to three of its cells.", "known_error": "In our tests, mostly on vacancies, H and main-group guests in oxides and nitrides, a site's thermodynamic level in HSE06 moved by 0.05 eV in VASP at the same structures (root mean square), by 0.2 in a cell four times as large, and by 0.2 with 60% more starts, which moved a mean of six sites by 0.1. Most hardly moved, and a few by 1 eV or more. Those starts moved HSE06's vertical levels by 0.4 eV, and formation energies in both HSE06 and r²SCAN by 0.2, apart from two sites in Si₃N₄. Where we compared them, HSE06's gaps of such cells lay from about 1.5 eV under measured ones (SiO₂ and AlN) to about 1 over (Nb₂O₅), so whether a level near an edge is in a real film's gap isn't settled.", "check_against_measurements": "In HSE06, eleven vertical levels in amorphous oxides were 0.9 eV from measured absorption, photoemission and detrapping energies (root mean square), which misses our bar of 0.6, though an absorption also has the attraction that these leave out. The error in a change was 1.2 eV, against 2.1 for predicting none. HSE06's thermodynamic levels in two silicate glasses failed against redox potentials in melts: under 80% of pairs were in order, and changes were worse than predicting none. A melt compensates each charge and these cells don't, and the errors follow the defect's charge, by about 1 eV for each unit.", "definitions": "A level is the Fermi level at which two relaxed charges are equal in energy, whatever barrier lies between them. A vertical level keeps the atoms of its first charge, and has no attraction between electron and hole. Each method's edges are its own highest filled and lowest empty levels of the same cell with nothing added. They can be tail states, and they and the film's own traps can lie on the miscoordinated atoms that a fast quench leaves. U is the level at which a charge gains an electron less that at which it loses one. It is given only at sites where every carrier is on or beside the defect, so its mean needn't be the difference of the mean levels. A carrier counts as spread if under about half of it lies in a sphere of 15 atoms' volume. So small a cell can't hold a shallow, hydrogen-like state. A state with no unpaired electron is spin-restricted. Each method has its own state of each charge, which is the lowest that it found, except that one with a spread carrier has to be 0.7 eV lower to count, and one with a carrier trapped elsewhere 0.5 eV. Charges that weren't tried can be lower, as the film itself can trap further carriers. A bond is any contact within 0.45 Å of the covalent radii's sum that no third atom bridges at over 80°. Formation energies have the Fermi level at the method's own valence edge, and exchange atoms with F₂ molecules and O₂ molecules. They leave out what the glass itself gained, where undoing the defect shows a gain. An atom's spin or share is that in its Voronoi cell.", "charges_tried": ["+1", "0", "−1"], "site": "4 of 6", "place_angstrom": [5.82, 8.44, 6.19], "bonds_of_the_O_that_was_there_in_r2scan": "Hf at 2.02, Hf at 2.06, Hf at 2.16 Å", "the_host_cells_atoms_by_number_of_bonds_in_r2scan": {"Hf": {"5": 4, "6": 9, "7": 5}, "O": {"2": 37, "3": 33, "4": 2}, "Si": {"4": 18}}, "structure_before_relaxing_made_from_the_r2scan_host": {"lattice_angstrom": [[11.671, 0.136, -0.065], [0.136, 11.793, 0.113], [-0.066, 0.114, 11.023]], "positions_angstrom": {"Hf1": [11.41, 11.2, 8.56], "Hf2": [4.65, 9.94, 5.41], "Hf3": [6.62, 8.73, 2.95], "Hf4": [5.67, 0.86, 3.98], "Hf5": [9.27, 8.8, 1.05], "Hf6": [10.23, 3.2, 1.16], "Hf7": [3.83, 8.27, 1.97], "Hf8": [5.29, 6.45, 5.55], "Hf9": [5.61, 5.52, 9.22], "Hf10": [6.31, 8.98, 8.08], "Hf11": [10.28, 2.3, 8.36], "Hf12": [6.39, 11.01, 0.47], "Hf13": [8.24, 10.66, 5.15], "Hf14": [5.71, 2.35, 0.66], "Hf15": [7.97, 11.83, 8.65], "Hf16": [9.15, 7.39, 5.7], "Hf17": [7.79, 4.68, 6.71], "Hf18": [9.25, 2.15, 4.93], "O19": [7.54, 10.64, 6.95], "O20": [0.67, 1.09, 8.43], "O21": [11.48, 3.58, 7.49], "O22": [1.17, 6.86, 9.68], "O23": [1.81, 2.32, 6.34], "O24": [0.93, 4.69, 5.54], "O25": [10.71, 7.82, 8.32], "O26": [3.38, 10.98, 4.02], "O27": [9.76, 3.53, 10.1], "O28": [8.96, 8.13, 10.3], "O29": [9.8, 1.26, 1.34], "O30": [9.29, 5.88, 3.7], "O31": [0.27, 10.84, 6.74], "O32": [4.72, 10.29, 7.57], "O33": [9.98, 5.2, 1.3], "O34": [6.14, 0.87, 2.03], "O35": [3.28, 0.73, 7.89], "O36": [2.2, 9.01, 2.75], "O37": [5.1, 0.8, 10.74], "O38": [0.75, 9.47, 9.25], "O39": [7.55, 3.04, 0.27], "O40": [1.28, 7.79, 7.23], "O41": [2.63, 3.85, 2.88], "O42": [7.49, 4.55, 8.91], "O43": [0.48, 3.04, 1.47], "O44": [7.77, 3.82, 4.8], "O45": [8.24, 8.19, 7.69], "O46": [6.71, 10.28, 9.63], "O47": [8.19, 11.91, 10.83], "O48": [2.85, 3.02, 0.34], "O49": [10.01, 11.86, 4.85], "O50": [3.21, 7.4, 0.32], "O51": [4.95, 3.49, 9.88], "O52": [6.02, 0.78, 8.04], "O53": [11.15, 2.63, 5.03], "O54": [9.58, 10.19, 8.83], "O55": [1.72, 5.28, 0.78], "O56": [2.62, 9.2, 5.48], "O57": [9.0, 2.96, 6.75], "O58": [11.02, 7.04, 5.2], "O59": [4.76, 8.36, 3.94], "O60": [8.16, 2.05, 8.95], "O61": [5.77, 5.23, 7.15], "O62": [3.35, 5.34, 9.81], "O63": [4.64, 2.51, 4.15], "O64": [10.49, 0.72, 9.95], "O65": [5.55, 7.44, 8.97], "O66": [5.17, 9.63, 1.46], "O67": [9.67, 0.57, 7.51], "O68": [6.45, 5.68, 0.0], "O69": [5.45, 6.95, 2.13], "O70": [7.2, 4.95, 2.42], "O71": [1.85, 6.92, 4.72], "O72": [10.32, 10.45, 0.78], "O73": [4.59, 5.15, 4.21], "O74": [0.56, 10.4, 4.23], "O75": [7.75, 9.99, 1.79], "O76": [9.26, 3.27, 3.03], "O77": [0.17, 5.55, 3.18], "O78": [9.28, 5.81, 6.89], "O79": [6.27, 10.54, 4.17], "O80": [7.31, 6.32, 5.37], "O81": [7.77, 7.42, 1.72], "O82": [2.49, 3.04, 8.75], "O83": [10.49, 7.73, 2.14], "O84": [10.0, 9.55, 5.61], "O85": [8.04, 8.71, 4.37], "O86": [7.51, 0.94, 4.7], "O87": [4.97, 3.69, 1.9], "O88": [4.8, 0.22, 5.76], "O89": [3.67, 6.99, 6.59], "Si90": [9.37, 8.56, 8.81], "Si91": [6.72, 6.18, 1.47], "Si92": [3.33, 3.66, 9.94], "Si93": [0.61, 7.98, 8.66], "Si94": [10.43, 6.18, 2.49], "Si95": [9.82, 11.92, 0.34], "Si96": [11.12, 10.73, 5.34], "Si97": [4.7, 0.16, 7.4], "Si98": [4.22, 3.85, 3.33], "Si99": [2.11, 9.98, 4.02], "Si100": [0.49, 3.26, 6.1], "Si101": [2.05, 1.76, 7.84], "Si102": [0.53, 5.99, 4.7], "Si103": [2.3, 6.34, 10.68], "Si104": [8.12, 3.38, 9.85], "Si105": [1.89, 3.8, 1.45], "Si106": [8.33, 4.56, 3.47], "Si107": [2.34, 7.66, 6.06], "F108": [5.82, 8.44, 6.19]}}, "gap_in_hse06_ev": 5.93, "gap_in_r2scan_ev": 4.77, "levels": [{"charges": "+1/0", "above_valence_edge_in_hse06_ev": 5.0, "below_conduction_edge_in_hse06_ev": 0.93, "above_valence_edge_in_r2scan_ev": 4.12, "notes_on_hse06": ["Here the spin changes on the atoms beside the F, and hardly on the F itself."]}, {"charges": "0/−1", "above_valence_edge_in_hse06_ev": 5.62, "below_conduction_edge_in_hse06_ev": 0.32, "above_valence_edge_in_r2scan_ev": 4.77, "notes_on_hse06": ["Here the spin changes on the atoms beside the F, and hardly on the F itself."]}], "vertical_levels": [{"from_charge": "0", "to_charge": "+1", "above_valence_edge_in_hse06_ev": 3.62, "below_conduction_edge_in_hse06_ev": 2.31}, {"from_charge": "−1", "to_charge": "0", "above_valence_edge_in_hse06_ev": 4.69, "below_conduction_edge_in_hse06_ev": 1.25}], "u_by_charge_in_hse06_ev": {"0": 0.61}, "states_in_hse06": [{"charge": "+1", "unpaired_electrons": 0, "lowest_of_the_charges_tried_at_fermi_levels": "below 5.00 eV", "formation_energy_in_hse06_ev": -3.93, "formation_energy_in_r2scan_ev": -3.14, "correction_included_in_hse06_ev": 0.17, "bonds_of_the_added_F": "Hf at 2.11, Hf at 2.21, Hf at 2.40 Å", "unpaired_electrons_tried_in_either_method": [0], "starts": {"HSE06": 1, "r²SCAN": 7}, "largest_force_ev_per_angstrom": 0.042, "relaxed_positions_of_atoms_that_moved_over_0.15_angstrom": {"O22": [1.12, 6.91, 9.83], "O40": [1.5, 7.66, 7.39], "O56": [2.42, 9.3, 5.46], "O71": [1.99, 6.81, 4.87], "O74": [0.51, 10.5, 4.13], "O89": [3.94, 7.59, 6.42], "F108": [6.13, 8.53, 6.14]}}, {"charge": "0", "unpaired_electrons": 1, "carriers": "on or beside the defect", "lowest_of_the_charges_tried_at_fermi_levels": "above 5.00 eV and below 5.62 eV", "formation_energy_in_hse06_ev": 1.07, "formation_energy_in_r2scan_ev": 0.98, "bonds_of_the_added_F": "Hf at 2.13, Hf at 2.22, Hf at 2.34 Å", "atoms_with_most_spin": [{"atom": "Hf8", "spin": 0.32, "from_the_added_atom_angstrom": 2.3, "bonds": "O at 1.96, O at 2.04, O at 2.12, O at 2.23, O at 2.31, F at 2.34 Å"}, {"atom": "Hf3", "spin": 0.29, "from_the_added_atom_angstrom": 3.1, "bonds": "O at 2.04, O at 2.12, O at 2.14, O at 2.17, O at 2.22, O at 2.30, O at 2.33 Å"}], "unpaired_electrons_tried_in_either_method": [1], "starts": {"HSE06": 1, "r²SCAN": 8}, "largest_force_ev_per_angstrom": 0.027, "relaxed_positions_of_atoms_that_moved_over_0.15_angstrom": {"Hf2": [4.47, 9.85, 5.4], "Hf8": [5.38, 6.54, 5.26], "O22": [1.06, 6.87, 9.79], "O40": [1.54, 7.62, 7.38], "O56": [2.35, 9.28, 5.44], "O71": [2.02, 6.77, 4.87], "O74": [0.47, 10.51, 4.12], "O89": [3.98, 7.67, 6.37], "F108": [6.14, 8.58, 6.11]}}, {"charge": "−1", "unpaired_electrons": 0, "carriers": "on or beside the defect", "lowest_of_the_charges_tried_at_fermi_levels": "above 5.62 eV", "formation_energy_in_hse06_ev": 6.69, "formation_energy_in_r2scan_ev": 5.76, "correction_included_in_hse06_ev": 0.15, "bonds_of_the_added_F": "Hf at 2.12, Hf at 2.21, Hf at 2.34 Å", "other_minima": [{"uncorrected_energy_over_this_in_hse06_ev": -0.14, "unpaired_electrons": 2, "carriers": "some trapped elsewhere in the film"}], "unpaired_electrons_tried_in_either_method": [0, 2], "starts": {"HSE06": 2, "r²SCAN": 14}, "largest_force_ev_per_angstrom": 0.025, "relaxed_positions_of_atoms_that_moved_over_0.15_angstrom": {"Hf2": [4.44, 9.85, 5.4], "Hf8": [5.42, 6.65, 5.08], "O25": [10.77, 7.9, 8.19], "O28": [9.12, 8.12, 10.31], "O40": [1.55, 7.62, 7.35], "O56": [2.31, 9.29, 5.41], "O59": [4.59, 8.34, 3.93], "O69": [5.29, 6.92, 1.97], "O71": [2.02, 6.77, 4.85], "O74": [0.45, 10.55, 4.11], "O89": [3.98, 7.74, 6.32], "Si99": [1.97, 10.04, 3.92], "F108": [6.15, 8.62, 6.09]}}]}